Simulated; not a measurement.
{"formula": "Hf3FeNi2", "space_group": "Cmmm", "property": "magnetic ground state among collinear orders", "method": {"name": "r²SCAN", "program": "dft", "known_error": "On metals of V to Ni other than oxides and halides in our tests, it told rightly whether a magnet has a net moment or is an antiferromagnet in 82 of 96, made strong magnets' net moments 14% too large on average, and gave moments to 13 of 22 that have no magnetic order. Its competing phases and elements may have used any of our builds. Put on one zero, their energies agreed within 0.13 meV per atom in nine of ten, but about one magnetic run in fifty ended in another state."}, "notes": ["The moments are spins alone, and a site's is that within a sphere whose radius is about 0.4 of its atom's shortest bond.", "A label such as Hf1 counts that element's sites, in the structure's order.", "The values with spin–orbit coupling rest on a further run, with no atom moved and the spins started along c. All the others leave it out.", "Moments that are too large can reverse the polarisation's sign, as they do in iron.", "r²SCAN puts the magnetic metals Cr, Fe and Co too low in energy beside many of their compounds, so one that has been made can seem unstable, most of all where that element is among its competing phases.", "In our tests r²SCAN made most magnetic metals' net moments too large, a few by over half. A weak moment can be several times too large, and even a large one may not be real."], "caution": "Some of these results are doubtful; see the notes after them.", "values": {"magnetic_order": "ferromagnetic", "kind_of_order_is_decided_in_this_method": true, "net_moment_μB_per_formula_unit": 1.41, "magnetisation_T": 0.17, "site_moments_μB": {"Hf1": -0.08, "Hf2": -0.12, "Fe": 1.57, "Ni1": 0.56, "Ni2": -0.08, "Ni3": 0.28}, "spin_polarisation_at_fermi_level_percent": -15, "with_spin_orbit": {"sizes_of_spin_moments_μB": {"Fe": 1.55, "Ni": {"from": 0.1, "to": 0.57}}, "net_spin_moment_μB_per_formula_unit": 1.47}, "without_it_on_the_same_k_points": {"sizes_of_spin_moments_μB": {"Fe": 1.54, "Ni": {"from": 0.14, "to": 0.57}}, "net_spin_moment_μB_per_formula_unit": 1.43}, "list_of_orders": [{"order": "parallel spins", "energy_meV_per_magnetic_atom": 0}, {"order": "spins opposed in none of the Fe–Ni1 pairs at 3.16 Å, none of the Fe–Fe pairs at 3.19 Å, none at 4.45 Å and all at 6.29 Å", "energy_meV_per_magnetic_atom": 13.1}, {"order": "spins opposed in none of the Fe–Fe pairs at 3.19 Å, all at 4.45 Å and all at 6.29 Å (no moment on Ni)", "energy_meV_per_magnetic_atom": 32}]}, "structure": {"cell": {"a": 4.482, "b": 13.449, "c": 6.302}, "sites": [["Hf", "4k", 0, 0, 0.2506], ["Hf", "8n", 0, 0.3323, 0.2483], ["Fe", "4i", 0, 0.1654, 0], ["Ni", "2b", 0.5, 0, 0], ["Ni", "2c", 0.5, 0, 0.5], ["Ni", "4j", 0, 0.1668, 0.5]], "relaxed_in": "r²SCAN", "starting_structure": "a calculated one from the Alexandria database"}, "ground_state": {"method": "r²SCAN", "program": "dft", "energy_above_hull_meV_per_atom": 92}, "notes_on_the_results": {"notes": ["By their coarse meshes of k-points, the list's energies can be several meV off.", "The polarisation is averaged over about 0.1 eV, and is negative since it favours the minority spin.", "This is the lowest state found from 22 collinear starts. The list's distances and energies, per magnetic atom, are from rougher runs with fewer k-points, on the structure relaxed from parallel spins. With the two compared states relaxed and with the full k-points, the best other state lies 5.5 meV per magnetic atom higher. The list leaves out further states, from +34 up. The atoms that count as magnetic here are all of the Fe and 1/4 of the Ni."]}}